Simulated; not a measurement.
{"series": "The ions of TaMeₙ, in the gas", "what_changes": "the number of Me ligands, n", "about": "These values are gathered from the members' own records, and the series may have further members that aren't given here. A pair of members is compared in the methods that have both. The methods disagree on it if two put it in opposite orders, each by more than any stated margin, and it's otherwise too close to tell if one is within that margin. Signs are counted likewise. A percentage is null where the mean size is within the margin. Agreement between methods doesn't show that they're right.", "quantities": [{"quantity": "the vertical ionisation energy, in eV", "methods_and_checks": ["Single points in PySCF, in a triple-zeta basis with diffuse functions (quadruple zeta for CCSD(T)), on ωB97X-D3(BJ) structures, with a shared spin–orbit shift and, unless the value is vertical, zero-point energy. A member may never have been made. The check that follows covers only the members that are marked as within it. On 24 measured vertical ionisation energies of transition metals' compounds (d⁰ and d¹⁰ halides and oxides, metallocenes and two carbonyls), ωB97M-V is off by a mean of 0.22 eV (2.3%), which passes the limit of 5% that was set beforehand, as do its trends."], "members": [{"member": "TaMe", "ωB97M-V": 7.02, "PBE0-D3(BJ)": 6.71, "r²SCAN-D4": 6.61, "B2GP-PLYP-D3(BJ)": 6.89, "CCSD(T)": 7.0}, {"member": "TaMe2", "note": "In the reference determinant of CCSD(T), TaMe2 is a mixture of spins (⟨S²⟩ is 1.10, against 0.75 for a pure doublet), which makes CCSD(T) and B2GP-PLYP-D3(BJ) less sure.", "ωB97M-V": 6.8, "PBE0-D3(BJ)": 6.62, "r²SCAN-D4": 6.66, "B2GP-PLYP-D3(BJ)": 6.67, "CCSD(T)": 6.79}, {"member": "TaMe3", "note": "The triplet of TaMe3 lies too close to its singlet to be sure of its spin. In ωB97M-V, TaMe3 is a mixture of spins (⟨S²⟩ is 0.27, against 0.00 for a pure singlet), and no energy is corrected for that.", "ωB97M-V": 6.45, "PBE0-D3(BJ)": 6.31, "r²SCAN-D4": 6.32, "B2GP-PLYP-D3(BJ)": 6.35, "CCSD(T)": 6.48}, {"member": "TaMe4", "note": "TaMe4 keeps 1 imaginary mode, of up to 132i cm⁻¹, which pushing the atoms that way didn't remove.", "ωB97M-V": 6.12, "PBE0-D3(BJ)": 6.02, "r²SCAN-D4": 5.95, "B2GP-PLYP-D3(BJ)": 6.0, "CCSD(T)": 6.09}, {"member": "TaMe5", "ωB97M-V": 8.96, "PBE0-D3(BJ)": 8.65, "r²SCAN-D4": 8.46, "B2GP-PLYP-D3(BJ)": 8.84, "CCSD(T)": 8.99}], "agreement": {"margin": 0.05, "all methods": {"on_each_member's_sign": {"agree": 5, "disagree": 0}, "on_each_pair's_order": {"agree": 9, "disagree": 0, "too_close_to_tell": 1}}, "PBE0-D3(BJ) against ωB97M-V": {"on_each_member's_sign": {"agree": 5, "disagree": 0}, "on_each_pair's_order": {"agree": 10, "disagree": 0}, "mean_difference": -0.208, "mean_absolute_difference_as_percent_of_the_mean_size": 2.9, "mean_absolute_difference_in_changes_between_members_as_percent_of_their_mean_size": 9.4}, "r²SCAN-D4 against ωB97M-V": {"on_each_member's_sign": {"agree": 5, "disagree": 0}, "on_each_pair's_order": {"agree": 9, "disagree": 0, "too_close_to_tell": 1}, "mean_difference": -0.27, "mean_absolute_difference_as_percent_of_the_mean_size": 3.8, "mean_absolute_difference_in_changes_between_members_as_percent_of_their_mean_size": 16.2}, "B2GP-PLYP-D3(BJ) against ωB97M-V": {"on_each_member's_sign": {"agree": 5, "disagree": 0}, "on_each_pair's_order": {"agree": 10, "disagree": 0}, "mean_difference": -0.12, "mean_absolute_difference_as_percent_of_the_mean_size": 1.7, "mean_absolute_difference_in_changes_between_members_as_percent_of_their_mean_size": 1.1}, "CCSD(T) against ωB97M-V": {"on_each_member's_sign": {"agree": 5, "disagree": 0}, "on_each_pair's_order": {"agree": 10, "disagree": 0}, "mean_difference": 0.0, "mean_absolute_difference_as_percent_of_the_mean_size": 0.3, "mean_absolute_difference_in_changes_between_members_as_percent_of_their_mean_size": 2.7}}}, {"quantity": "the adiabatic ionisation energy, in eV", "methods_and_checks": ["Single points in PySCF, in a triple-zeta basis with diffuse functions (quadruple zeta for CCSD(T)), on ωB97X-D3(BJ) structures, with a shared spin–orbit shift and, unless the value is vertical, zero-point energy. A member may never have been made. Each ion has the lowest form that any start reached. Other isomers weren't searched for, and may lie lower. The check that follows covers only the members that are marked as within it. On 23 measured adiabatic ionisation energies of transition metals' compounds (small oxides, carbonyls, Cp compounds and three monofluorides), ωB97M-V is off by a mean of 0.22 eV (2.9%), which passes the limit of 5% that was set beforehand, as do its trends."], "members": [{"member": "TaMe", "ωB97M-V": 7.0, "PBE0-D3(BJ)": 6.69, "r²SCAN-D4": 6.58, "B2GP-PLYP-D3(BJ)": 6.88, "CCSD(T)": 6.99}, {"member": "TaMe2", "note": "In the reference determinant of CCSD(T), TaMe2 is a mixture of spins (⟨S²⟩ is 1.10, against 0.75 for a pure doublet), which makes CCSD(T) and B2GP-PLYP-D3(BJ) less sure.", "ωB97M-V": 6.65, "PBE0-D3(BJ)": 6.46, "r²SCAN-D4": 6.51, "B2GP-PLYP-D3(BJ)": 6.52, "CCSD(T)": 6.67}, {"member": "TaMe3", "note": "The triplet of TaMe3 lies too close to its singlet to be sure of its spin. In ωB97M-V, TaMe3 is a mixture of spins (⟨S²⟩ is 0.27, against 0.00 for a pure singlet), and no energy is corrected for that.", "ωB97M-V": 6.21, "PBE0-D3(BJ)": 6.06, "r²SCAN-D4": 6.05, "B2GP-PLYP-D3(BJ)": 6.12, "CCSD(T)": 6.28}, {"member": "TaMe4", "note": "TaMe4 keeps 1 imaginary mode, of up to 132i cm⁻¹, which pushing the atoms that way didn't remove.", "ωB97M-V": 5.71, "PBE0-D3(BJ)": 5.59, "r²SCAN-D4": 5.52, "B2GP-PLYP-D3(BJ)": 5.6, "CCSD(T)": 5.74}, {"member": "TaMe5", "note": "TaMe5⁺ has 1 stretched or broken C–H bond (2.56 Å) and 1 new C–H contact at a bonding distance (1.11 Å). So this value isn't comparable with an intact ion's.", "ωB97M-V": 7.64, "PBE0-D3(BJ)": 7.51, "r²SCAN-D4": 7.4, "B2GP-PLYP-D3(BJ)": 7.6, "CCSD(T)": 7.75}], "agreement": {"margin": 0.05, "all methods": {"on_each_member's_sign": {"agree": 5, "disagree": 0}, "on_each_pair's_order": {"agree": 10, "disagree": 0}}, "PBE0-D3(BJ) against ωB97M-V": {"on_each_member's_sign": {"agree": 5, "disagree": 0}, "on_each_pair's_order": {"agree": 10, "disagree": 0}, "mean_difference": -0.18, "mean_absolute_difference_as_percent_of_the_mean_size": 2.7, "mean_absolute_difference_in_changes_between_members_as_percent_of_their_mean_size": 9.5}, "r²SCAN-D4 against ωB97M-V": {"on_each_member's_sign": {"agree": 5, "disagree": 0}, "on_each_pair's_order": {"agree": 10, "disagree": 0}, "mean_difference": -0.23, "mean_absolute_difference_as_percent_of_the_mean_size": 3.5, "mean_absolute_difference_in_changes_between_members_as_percent_of_their_mean_size": 13.8}, "B2GP-PLYP-D3(BJ) against ωB97M-V": {"on_each_member's_sign": {"agree": 5, "disagree": 0}, "on_each_pair's_order": {"agree": 10, "disagree": 0}, "mean_difference": -0.098, "mean_absolute_difference_as_percent_of_the_mean_size": 1.5, "mean_absolute_difference_in_changes_between_members_as_percent_of_their_mean_size": 4.5}, "CCSD(T) against ωB97M-V": {"on_each_member's_sign": {"agree": 5, "disagree": 0}, "on_each_pair's_order": {"agree": 10, "disagree": 0}, "mean_difference": 0.044, "mean_absolute_difference_as_percent_of_the_mean_size": 0.7, "mean_absolute_difference_in_changes_between_members_as_percent_of_their_mean_size": 6.2}}}, {"quantity": "the adiabatic electron affinity, in eV", "methods_and_checks": ["Single points in PySCF, in a triple-zeta basis with diffuse functions (quadruple zeta for CCSD(T)), on ωB97X-D3(BJ) structures, with a shared spin–orbit shift and, unless the value is vertical, zero-point energy. A member may never have been made. Each ion has the lowest form that any start reached. Other isomers weren't searched for, and may lie lower. The check that follows covers only the members that are marked as within it. On 36 measured adiabatic electron affinities of transition metals' compounds (mostly oxides and carbonyls, with only two halides), ωB97M-V is off by a mean of 0.20 eV (9.8%), which passes the limit of 12% that was set beforehand, as do its trends."], "members": [{"member": "TaMe", "ωB97M-V": 0.49, "PBE0-D3(BJ)": 0.68, "r²SCAN-D4": 0.75, "B2GP-PLYP-D3(BJ)": 0.44, "CCSD(T)": 0.63}, {"member": "TaMe2", "note": "The methods disagree on the spin of TaMe2⁻: the singlet is lower in r²SCAN-D4, by up to 0.03 eV. The relaxed TaMe2⁻ is taken as the triplet in every method. In the reference determinant of CCSD(T), TaMe2 is a mixture of spins (⟨S²⟩ is 1.10, against 0.75 for a pure doublet), which makes CCSD(T) and B2GP-PLYP-D3(BJ) less sure. Its own record has more doubts.", "ωB97M-V": 0.46, "PBE0-D3(BJ)": 0.44, "r²SCAN-D4": 0.29, "B2GP-PLYP-D3(BJ)": 0.44, "CCSD(T)": 0.63}, {"member": "TaMe3", "note": "The methods disagree on the spin of TaMe3⁻: the quartet is lower in PBE0-D3(BJ) and r²SCAN-D4, by up to 0.04 eV. The relaxed TaMe3⁻ is taken as the doublet in every method. The triplet of TaMe3 lies too close to its singlet to be sure of its spin. Its own record has more doubts.", "ωB97M-V": 0.22, "PBE0-D3(BJ)": 0.24, "r²SCAN-D4": 0.2, "B2GP-PLYP-D3(BJ)": 0.2, "CCSD(T)": 0.45}, {"member": "TaMe4", "note": "TaMe4 keeps 1 imaginary mode, of up to 132i cm⁻¹, which pushing the atoms that way didn't remove.", "ωB97M-V": 0.19, "PBE0-D3(BJ)": 0.14, "r²SCAN-D4": 0.13, "B2GP-PLYP-D3(BJ)": 0.1, "CCSD(T)": 0.24}, {"member": "TaMe5", "ωB97M-V": 0.51, "PBE0-D3(BJ)": 0.35, "r²SCAN-D4": 0.29, "B2GP-PLYP-D3(BJ)": 0.36, "CCSD(T)": 0.52}], "agreement": {"margin": 0.05, "all methods": {"on_each_member's_sign": {"agree": 5, "disagree": 0}, "on_each_pair's_order": {"agree": 6, "disagree": 0, "too_close_to_tell": 4}}, "PBE0-D3(BJ) against ωB97M-V": {"on_each_member's_sign": {"agree": 5, "disagree": 0}, "on_each_pair's_order": {"agree": 6, "disagree": 0, "too_close_to_tell": 4}, "mean_difference": -0.004, "mean_absolute_difference_as_percent_of_the_mean_size": 23.5, "mean_absolute_difference_in_changes_between_members_as_percent_of_their_mean_size": 84.6}, "r²SCAN-D4 against ωB97M-V": {"on_each_member's_sign": {"agree": 5, "disagree": 0}, "on_each_pair's_order": {"agree": 6, "disagree": 0, "too_close_to_tell": 4}, "mean_difference": -0.042, "mean_absolute_difference_as_percent_of_the_mean_size": 39.0, "mean_absolute_difference_in_changes_between_members_as_percent_of_their_mean_size": 122.0}, "B2GP-PLYP-D3(BJ) against ωB97M-V": {"on_each_member's_sign": {"agree": 5, "disagree": 0}, "on_each_pair's_order": {"agree": 6, "disagree": 0, "too_close_to_tell": 4}, "mean_difference": -0.066, "mean_absolute_difference_as_percent_of_the_mean_size": 17.6, "mean_absolute_difference_in_changes_between_members_as_percent_of_their_mean_size": 36.3}, "CCSD(T) against ωB97M-V": {"on_each_member's_sign": {"agree": 5, "disagree": 0}, "on_each_pair's_order": {"agree": 6, "disagree": 0, "too_close_to_tell": 4}, "mean_difference": 0.12, "mean_absolute_difference_as_percent_of_the_mean_size": 32.1, "mean_absolute_difference_in_changes_between_members_as_percent_of_their_mean_size": 61.5}}}, {"quantity": "the peak of the total cross section for ionisation by electrons, in Å²", "methods_and_checks": ["The binary-encounter-Bethe (BEB) model, on PySCF's Hartree–Fock orbitals with its threshold moved to DFT's ionisation energy, or on G₀W₀'s levels from ωB97X-D3(BJ). Both have core potentials beyond Ne. On 1 measured peak cross section of a transition metal's compound, BEB on Hartree–Fock's levels is off by 0.30 Å² (2.0%), but that is too few to judge."], "members": [{"member": "TaMe", "BEB on Hartree–Fock's levels": 9.28, "BEB on G₀W₀'s levels": 11.1}, {"member": "TaMe2", "note": "In the reference determinant of CCSD(T), TaMe2 is a mixture of spins (⟨S²⟩ is 1.10, against 0.75 for a pure doublet), which makes CCSD(T) and B2GP-PLYP-D3(BJ) less sure.", "BEB on Hartree–Fock's levels": 12.3, "BEB on G₀W₀'s levels": 14.0}, {"member": "TaMe3", "note": "The triplet of TaMe3 lies too close to its singlet to be sure of its spin. In ωB97M-V, TaMe3 is a mixture of spins (⟨S²⟩ is 0.27, against 0.00 for a pure singlet), and no energy is corrected for that.", "BEB on Hartree–Fock's levels": 15.4, "BEB on G₀W₀'s levels": 17.2}, {"member": "TaMe4", "note": "TaMe4 keeps 1 imaginary mode, of up to 132i cm⁻¹, which pushing the atoms that way didn't remove.", "BEB on Hartree–Fock's levels": 17.7, "BEB on G₀W₀'s levels": 20.1}, {"member": "TaMe5", "BEB on Hartree–Fock's levels": 20.6, "BEB on G₀W₀'s levels": 23.0}], "agreement": {"BEB on G₀W₀'s levels against BEB on Hartree–Fock's levels": {"on_each_member's_sign": {"agree": 5, "disagree": 0}, "on_each_pair's_order": {"agree": 10, "disagree": 0}, "mean_difference": 2.02, "mean_absolute_difference_as_percent_of_the_mean_size": 13.4, "mean_absolute_difference_in_changes_between_members_as_percent_of_their_mean_size": 7.1}}}, {"quantity": "the mean static electronic polarisability, in Å³", "methods_and_checks": ["ωB97M-V without its VV10 term, in PySCF, with all electrons in x2c-TZVPPall and diffuse functions. The polarisability is the electronic part alone, from the dipole in small static fields. The check that follows covers only the members that are marked as within it. On 16 measured polarisabilities (of hydrides, halides, three metallocenes and OsO4), ωB97M-V is off by a mean of 0.31 Å³ (3.6%), which passes the limit of 6% that was set beforehand, as do its trends."], "members": [{"member": "TaMe", "ωB97M-V": 14.0}, {"member": "TaMe2", "note": "In the reference determinant of CCSD(T), TaMe2 is a mixture of spins (⟨S²⟩ is 1.10, against 0.75 for a pure doublet), which makes CCSD(T) and B2GP-PLYP-D3(BJ) less sure.", "ωB97M-V": 14.1}, {"member": "TaMe3", "note": "The triplet of TaMe3 lies too close to its singlet to be sure of its spin. In ωB97M-V, TaMe3 is a mixture of spins (⟨S²⟩ is 0.27, against 0.00 for a pure singlet), and no energy is corrected for that.", "ωB97M-V": 14.7}, {"member": "TaMe4", "note": "TaMe4 keeps 1 imaginary mode, of up to 132i cm⁻¹, which pushing the atoms that way didn't remove.", "ωB97M-V": 15.1}, {"member": "TaMe5", "ωB97M-V": 17.2}]}]}